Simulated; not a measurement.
{"reaction": "WF4Cl2 → WF3Cl2 + F", "what": "Loss of F from dichlorotetrafluorotungsten as a radical, in the gas", "about": "Each species is calculated as one uncharged molecule in vacuum, in its lowest form found, whatever its form in a real solid, liquid or vapour. Molecules are chosen to fill series, and some have never been made.", "series": ["Loss of X from WCl2X4 as a radical, in the gas", "Loss of F from WFₙCl₆₋ₙ as a radical, in the gas"], "method": {"program": "The DFT code, in Gaussian basis sets, with all electrons and scalar relativity (X2C).", "structures": "Shapes, conformers and spins were searched with the learned potential OrbMol-v2. The lowest few of each spin were then relaxed in PBE0-D3(BJ), which also gave the harmonic vibrations. That used x2c-TZVPPall on C and H, and the energies' basis on other atoms.", "energies": "Single points on those structures, each with a search for lower electronic states, in x2c-TZVPPall (quadruple zeta from K on) with added diffuse functions, and with no counterpoise correction. Open shells are unrestricted, and so is a singlet where that lowers it. Each species has the spin that is lowest in ωB97M-V, which is the main method. ωB97M(2) is a double hybrid. Its second-order term can fail badly for a partly filled d shell, above all in the first row.", "CCSD(T)": "On restricted Hartree–Fock orbitals, in x2c-TZVPPall, plus MP2's change on going to x2c-QZVPPall with added diffuse functions. Hf to Hg instead have cc-pwCVTZ-PP and cc-pwCVQZ-PP, with core potentials. The valence is correlated, with any shells just under it, and the rest is frozen. It isn't extrapolated to a complete basis.", "thermal_terms": "An ideal gas at 1 bar, of rigid rotors with PBE0-D3(BJ)'s unscaled harmonic vibrations. The entropy of modes under about 100 cm⁻¹ is damped by Grimme's formula. Only one conformer counts, so entropies and free energies of floppy molecules are rough. All the methods share these terms, and the spin–orbit shift.", "charges_and_bond_orders": "Intrinsic charges and spin populations come from the DFT code's own form of intrinsic atomic orbitals, and bond orders are Wiberg–Mayer indices in similar orbitals.", "spin_orbit_coupling": "Its shift is that of self-consistent two-component PBE0, in a triple-zeta basis with spin–orbit core potentials on heavy atoms. A light degenerate radical has its first-order lowering instead, and a free F, Cl or Br atom has its hydride's shift plus that lowering (an atom's from the DFT code's built-in PBE atom)."}, "check_against_measurements": "On 30 measured transition metals' bond enthalpies (nearly all to F, Cl or methyl, and none of them to Zr or Hf), ωB97M-V is off by a mean of 18 kJ/mol (4.8%), and passes the marks that were set beforehand. Its changes between like molecules are 23% off, and 47 of the 49 clear ones have the right sign. The other methods' mean errors are PBE0-D3(BJ) 3.7%, r²SCAN-D4 6.2%, ωB97M(2) 5.3%, CCSD(T) 3.8% on 25. CCSD(T)'s leaves out 1 case with a free Cu atom or opposed spins, withheld by a rule made after this check showed that such values can be far off.", "check_of_the_search": "Of 139 random reactions that were searched again, with 2.5 times the effort and other random starts, 0 of 263 species and 2 of 32 saddles came out over 4 kJ/mol lower. The largest fall in a barrier was 41 kJ/mol (13%). The reaction enthalpies moved by a mean of 0.1 kJ/mol (0.04%). That leaves out 1 whose repeat hadn't ended.", "products_less_reactants": {"enthalpy_at_298_K_kJ_per_mol": {"ωB97M-V": 409.3, "PBE0-D3(BJ)": 416.5, "r²SCAN-D4": 459.7, "ωB97M(2)": 422.8, "CCSD(T)": 421.9}, "agreement": "The 5 values agree on its sign. They span 50 kJ/mol, or 12% of ωB97M-V's.", "its_parts_kJ_per_mol": {"ωB97M-V electronic energy": 419.6, "spin–orbit shift": -6.8, "PBE0-D3(BJ) zero-point energy": -7.4, "heating to 298 K": 3.8}, "PBE0-D3(BJ)_entropy_at_298_K_J_per_mol_K": 166, "ωB97M-V_Gibbs_energy_at_1_bar_kJ_per_mol": {"298 K": 360, "500 K": 326, "700 K": 292}, "D3(BJ)_dispersion's_part_of_PBE0's_value_kJ_per_mol": 2.9}, "the_broken_bond_in_PBE0-D3(BJ)": {"ligand": "F", "distances_Å": {"W–F": 1.836}, "bond_order": 0.82, "relaxed_force_constant_N_per_m": 489, "ligand's_intrinsic_charge_e": -0.41, "ligand's_Bader_charge_e": -0.6, "electronic_energy_to_part_the_unrelaxed_fragments_kJ_per_mol": 515, "their_relaxation_afterwards_kJ_per_mol": {"the rest": -87, "the ligand": 0}}, "ceilings_on_the_rate": {"method": "A rough ceiling, as no path was searched: the equilibrium constant, times the rate at which the two products would rejoin if every collision of hard spheres 5 Å across did so, and at most kT/h. A barrier to rejoining, a change of spin or the need to line up makes the real rate lower, perhaps by powers of ten. It's the forward rate alone, in the high-pressure limit, so a small molecule at a reactor's pressure can be far slower, and a surface far faster. The rates aren't checked against measurements, and an error of 10 kJ/mol changes one 8-fold at 300 °C. The methods share their entropies, whose error can be tenfold too, and isn't in the spread.", "200 °C": {"log10_of_the_rate_per_s": {"ωB97M-V": -26.5, "PBE0-D3(BJ)": -27.3, "r²SCAN-D4": -32.1, "ωB97M(2)": -28.0, "CCSD(T)": -27.9}, "spread_across_methods_in_powers_of_ten": 5.6, "in_ωB97M-V": {"set_by": "the products' parting", "ΔH_kJ_per_mol": 410, "log10_of_the_prefactor_of_exp(−ΔH/RT)_per_s": 18.7}}, "300 °C": {"log10_of_the_rate_per_s": {"ωB97M-V": -18.7, "PBE0-D3(BJ)": -19.3, "r²SCAN-D4": -23.3, "ωB97M(2)": -19.9, "CCSD(T)": -19.8}, "spread_across_methods_in_powers_of_ten": 4.6, "in_ωB97M-V": {"set_by": "the products' parting", "ΔH_kJ_per_mol": 410, "log10_of_the_prefactor_of_exp(−ΔH/RT)_per_s": 18.7}}, "400 °C": {"log10_of_the_rate_per_s": {"ωB97M-V": -13.2, "PBE0-D3(BJ)": -13.7, "r²SCAN-D4": -17.1, "ωB97M(2)": -14.2, "CCSD(T)": -14.1}, "spread_across_methods_in_powers_of_ten": 3.9, "in_ωB97M-V": {"set_by": "the products' parting", "ΔH_kJ_per_mol": 410, "log10_of_the_prefactor_of_exp(−ΔH/RT)_per_s": 18.6}}}, "species": [{"species": "WF4Cl2", "name": "dichlorotetrafluorotungsten", "formula": "Cl2F4W", "spin": "singlet", "starts_relaxed": {"by the learned potential": 16, "by DFT, until clearly higher": 4}, "in_PBE0-D3(BJ)": {"bonds_to_the_centre": [{"ligand": "F", "count": 4, "distances_Å": {"W–F": 1.836}, "bond_order": 0.82, "relaxed_force_constant_N_per_m": 489, "ligand's_intrinsic_charge_e": -0.41}, {"ligand": "Cl", "count": 2, "distances_Å": {"W–Cl": 2.269}, "bond_order": 0.94, "relaxed_force_constant_N_per_m": 265, "ligand's_intrinsic_charge_e": -0.23}], "angles_degrees": {"Cl–W–Cl": [180], "Cl–W–F": [90], "F–W–F": [90, 180]}, "centre's_charge_e": {"intrinsic": 2.1, "Bader": 3.26}, "dipole_moment_D": 0.0, "highest_filled_level_eV": -10.36, "orbital_gap_eV": 5.43, "zero_point_energy_kJ_per_mol": 32.3, "entropy_at_298_K_J_per_mol_K": 383, "strongest_harmonic_infrared_bands_[cm⁻¹,km/mol]": [[210, 28], [249, 82], [399, 212], [700, 473]], "atoms_Å": "W 0.000 0.000 0.000; F -0.346 1.791 0.215; F -0.547 -0.312 1.725; F 0.348 -1.790 -0.214; F 0.545 0.312 -1.726; Cl 2.124 0.323 0.731; Cl -2.124 -0.324 -0.731"}}, {"species": "WF3Cl2", "name": "dichlorotrifluorotungsten", "formula": "Cl2F3W", "spin": "doublet", "⟨S²⟩_in_ωB97M-V": 0.753, "starts_relaxed": {"by the learned potential": 16, "by DFT, until clearly higher": 7}, "in_PBE0-D3(BJ)": {"bonds_to_the_centre": [{"ligand": "F", "count": 1, "distances_Å": {"W–F": 1.886}, "bond_order": 0.71, "relaxed_force_constant_N_per_m": 425, "ligand's_intrinsic_charge_e": -0.49}, {"ligand": "F", "count": 2, "distances_Å": {"W–F": 1.813}, "bond_order": 0.88, "relaxed_force_constant_N_per_m": 515, "ligand's_intrinsic_charge_e": -0.4}, {"ligand": "Cl", "count": 1, "distances_Å": {"W–Cl": 2.292}, "bond_order": 0.91, "relaxed_force_constant_N_per_m": 257, "ligand's_intrinsic_charge_e": -0.35}, {"ligand": "Cl", "count": 1, "distances_Å": {"W–Cl": 2.222}, "bond_order": 1.1, "relaxed_force_constant_N_per_m": 316, "ligand's_intrinsic_charge_e": -0.22}], "angles_degrees": {"Cl–W–Cl": [94], "Cl–W–F": [91, 113, 175], "F–W–F": [88, 134]}, "centre's_charge_e": {"intrinsic": 1.86, "Bader": 2.78}, "centre's_intrinsic_spin_population": 0.82, "dipole_moment_D": 0.3, "highest_filled_level_eV": -7.1, "orbital_gap_eV": 3.07, "zero_point_energy_kJ_per_mol": 24.9, "entropy_at_298_K_J_per_mol_K": 390, "strongest_harmonic_infrared_bands_[cm⁻¹,km/mol]": [[382, 70], [435, 40], [643, 152], [715, 180], [736, 75]], "atoms_Å": "W 0.000 0.000 0.000; F -0.313 -0.123 -1.856; F 1.757 -0.276 -0.355; F -1.069 1.464 0.007; Cl 0.471 0.303 2.222; Cl -1.118 -1.888 0.348"}}, {"species": "F", "name": "fluorine atom", "formula": "F", "smiles": "[F]", "spin": "doublet", "⟨S²⟩_in_ωB97M-V": 0.752}], "run_times": ["search over shapes, conformers and spins, with the learned potential OrbMol-v2, 2 runs (6 to 7 atoms): 17 to 23 s each on 4 vCPUs (AMD EPYC).", "PBE0-D3(BJ) relaxations and vibrations, in the DFT code, 3 runs (1 to 7 atoms): 4 to 2,181 s each on 4 vCPUs (AMD EPYC).", "single points in four functionals, with PBE0's charges and bond orders, in the DFT code, 3 runs (1 to 7 atoms): 3 to 201 s each on 4 vCPUs (AMD EPYC).", "PBE0 single points without and with spin–orbit coupling, in the DFT code, 3 runs (2 to 7 atoms): 3 to 63 s each on 4 vCPUs (AMD EPYC).", "CCSD(T) in a triple-zeta basis, and MP2 in a quadruple-zeta one, in the DFT code, 2 runs (6 to 7 atoms): 102 to 408 s each on 16 vCPUs (AMD EPYC).", "CCSD(T) in a triple-zeta basis, and MP2 in a quadruple-zeta one, in the DFT code (1 atoms): 4 s on 4 vCPUs (AMD EPYC).", "PBE0-D3(BJ) single points of the two unrelaxed fragments, in the DFT code (6 atoms): 22 s on 4 vCPUs (AMD EPYC)."]}